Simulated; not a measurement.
{"conductor": "Ir (fcc)", "boundary": "Σ5 (001) twist boundary", "disorientation_deg": 36.9, "guest": "Zn", "series": ["The resistance that guests add to the Σ5 (001) twist boundary of Ir (fcc)", "The resistance that Zn adds to conductors' grain boundaries"], "method": "Landauer transmission at zero bias between two semi-infinite perfect crystals, from plane-wave PAW DFT in our DFT code, in r²SCAN, PBEsol, LAK (the meta-GGA of Lebeda, Aschebrock and Kümmel) and PBEsol+SOC (with spin–orbit coupling), all on one structure. The junction's potential comes from a slab of 140 atoms, with about 15 Å or more of each crystal, k-points that span 38 Å or more, a Gaussian smearing of 0.1 eV and no search for lower electronic states. Each crystal's potential comes from a bulk run of its own. The plane waves fade out smoothly around 570 eV in r²SCAN, 330 eV in PBEsol, 570 eV in LAK and 330 eV in PBEsol+SOC. The conductance per area, G, is averaged over the electrons' energies at 300 K, with the atoms at rest, and is summed over 738 inequivalent k-points in r²SCAN, which the program refined. With G₁ and G₂ the perfect crystals' ballistic conductances, the specific resistance is 1/G − (1/G₁ + 1/G₂)/2, a formula that takes the arriving electrons' directions to be randomised. 1 fΩ m² is 10⁻¹⁵ Ω m². Those sizes and methods are of the cell with 2.71 guests per nm². The clean boundary has the same cutoffs, in its own repeat.", "structure_found_by": "The clean boundary is flat, ordered and at 0 K. 1,067 trials on interatomic potentials, ranked by the learned potential PET-MAD, proposed its forms. r²SCAN relaxed the best in a periodic bicrystal, whose boundaries are about 14 Å apart, and this is the lowest that ended soundly, or the simplest that ties with it. It was then set between two perfect crystals at r²SCAN's lattice, which were held at the offset of that bicrystal's grains, and r²SCAN relaxed the 23 Å between them again, in a slab with about 7 Å or more of each. At 1.35 guests per nm², a learned potential proposed the guest's sites, r²SCAN relaxed 7 of them, and the lowest sound one was taken. Each denser cell starts from that site in a smaller repeat, with no new search, so it needn't be the lowest form at its coverage, and whether it would form wasn't calculated. Every cell was relaxed as a bicrystal with guests at one of its two boundaries, whose grains could part and slide, and then between perfect crystals as the clean one was. The guests are an ordered array, and not a random one. The dilute guest had no moment over 0.1 μB, so no cell has spin.", "tests": "On 15 ordered grain boundaries in 11 conductors, 25 Å of each crystal in the slab changed the resistance by at most 0.5%. Relaxing a region about 10 Å thicker around each of those boundaries changed its resistance by at most 2%. As a second code, SIESTA with TBtrans repeated 200 of our smaller ordered boundaries in PBEsol, on the same structures and by the same formula. Of those, 95 had a guest, and 183 were drawn at random. It gave no result on 2 more. Our DFT code's whole resistance differed from SIESTA's by a median 1.3%, and by at most 20%. In seven null tests, in which the guest was the host's own atom in a shaken supercell, the resistance came within 1.5% of the clean boundary's, and our margin for a real change is twice that. Without the refined run, what the guests add in the main method moved by a median 0.2% of the clean boundary's resistance, and by at most 3%, in 51 cells of 19 cases. A null test at copper's coherent twin was then 3.6% off, so without that run the margin is 7% at a boundary that reflects under a tenth.", "lab_check": "We found no usable measurement of what a known amount of an impurity adds to a boundary's resistance. On elemental metals' clean boundaries this method missed its lab check, as in earlier studies, since real polycrystals resisted up to several times as much.", "the_dilute_site": {"about": "In r²SCAN, PBEsol and RPBE, on r²SCAN's structures, scaled to each method's lattice, at a fixed length and at 0 K. A negative energy favours the boundary over the guest's lowest site in the bulk. In 20 tests, twice the area moved such an energy by about 0.04 eV on average (3 to 6% of the mean size), and by 0.2 eV at most. The lab check above isn't of these energies.", "sort": "in place of Ir", "distance_from_the_boundary's_plane_A": 0.84, "segregation_energy_eV": {"r²SCAN": -0.33, "PBEsol": -0.35, "RPBE": -0.37}}, "by_coverage": [{"guests_per_nm2": 1.35, "guests'_spacing_along_their_rows_and_between_those_A": [8.6, 8.6], "doubts": ["Some of these results are doubtful; see the notes after them."], "results": {"r²SCAN": {"specific_resistance_fOhm_m2": 0.692, "conductance_per_fOhm_m2": 0.8434, "perfect_crystal's_ballistic_conductance_per_fOhm_m2": 2.03, "percent_of_channels_reflected": 58.4, "percent_that_must_reflect_for_want_of_a_channel_at_the_same_wavevector_of_this_cell": 3.0, "program's_estimate_of_the_k_sum's_error_in_the_conductance_percent": 0.7}, "PBEsol": {"specific_resistance_fOhm_m2": 0.683, "conductance_per_fOhm_m2": 0.8526, "perfect_crystal's_ballistic_conductance_per_fOhm_m2": 2.04, "percent_of_channels_reflected": 58.2, "percent_that_must_reflect_for_want_of_a_channel_at_the_same_wavevector_of_this_cell": 3.0, "program's_estimate_of_the_k_sum's_error_in_the_conductance_percent": 0.6}, "LAK": {"specific_resistance_fOhm_m2": 0.722, "conductance_per_fOhm_m2": 0.817, "perfect_crystal's_ballistic_conductance_per_fOhm_m2": 1.99, "percent_of_channels_reflected": 59.0, "percent_that_must_reflect_for_want_of_a_channel_at_the_same_wavevector_of_this_cell": 3.0, "program's_estimate_of_the_k_sum's_error_in_the_conductance_percent": 0.7}, "PBEsol+SOC": {"specific_resistance_fOhm_m2": 0.687, "conductance_per_fOhm_m2": 0.8284, "perfect_crystal's_ballistic_conductance_per_fOhm_m2": 1.92, "percent_of_channels_reflected": 56.9, "percent_that_must_reflect_for_want_of_a_channel_at_the_same_wavevector_of_this_cell": 4.0, "program's_estimate_of_the_k_sum's_error_in_the_conductance_percent": 0.6}}, "clean_boundary's_specific_resistance_fOhm_m2": {"r²SCAN": 0.604, "PBEsol": 0.601, "LAK": 0.623, "PBEsol+SOC": 0.612}, "added_resistance_fOhm_m2": {"r²SCAN": 0.089, "PBEsol": 0.082, "LAK": 0.099, "PBEsol+SOC": 0.075}, "added_as_percent_of_the_clean": {"r²SCAN": 15, "PBEsol": 14, "LAK": 16, "PBEsol+SOC": 12}, "agreement": "All 4 methods with a value have it raise the resistance, by 12% to 16%.", "in_r²SCAN": {"guest's_neighbours_within_1.25_times_its_shortest_bonds_A": {"Ir": [2.77, 2.77, 2.77, 2.77, 2.78, 2.78, 2.78, 2.78, 2.87, 2.87, 2.88, 2.88]}, "widening_over_the_clean_boundary_A": 0.0, "grains'_slide_from_the_start_A": 0.01, "largest_change_in_a_distance_under_3.5_A_from_the_start_A": 0.01, "guest's_Bader_charge_e": 0.69}, "notes_on_the_results": {"doubts": ["In r²SCAN and PBEsol and LAK and PBEsol+SOC this cell or the clean one lacks the second, refined self-consistent run, so their difference is less sure."]}}, {"guests_per_nm2": 2.71, "guests'_spacing_along_their_rows_and_between_those_A": [6.1, 6.1], "doubts": ["Some of these results are doubtful; see the notes after them."], "results": {"r²SCAN": {"specific_resistance_fOhm_m2": 0.802, "conductance_per_fOhm_m2": 0.772, "perfect_crystal's_ballistic_conductance_per_fOhm_m2": 2.03, "percent_of_channels_reflected": 61.9, "percent_that_must_reflect_for_want_of_a_channel_at_the_same_wavevector_of_this_cell": 7.0, "program's_estimate_of_the_k_sum's_error_in_the_conductance_percent": 0.8}, "PBEsol": {"specific_resistance_fOhm_m2": 0.783, "conductance_per_fOhm_m2": 0.7852, "perfect_crystal's_ballistic_conductance_per_fOhm_m2": 2.04, "percent_of_channels_reflected": 61.5, "percent_that_must_reflect_for_want_of_a_channel_at_the_same_wavevector_of_this_cell": 6.0, "program's_estimate_of_the_k_sum's_error_in_the_conductance_percent": 0.7}, "LAK": {"specific_resistance_fOhm_m2": 0.845, "conductance_per_fOhm_m2": 0.7421, "perfect_crystal's_ballistic_conductance_per_fOhm_m2": 1.99, "percent_of_channels_reflected": 62.7, "percent_that_must_reflect_for_want_of_a_channel_at_the_same_wavevector_of_this_cell": 7.0, "program's_estimate_of_the_k_sum's_error_in_the_conductance_percent": 0.7}, "PBEsol+SOC": {"specific_resistance_fOhm_m2": 0.785, "conductance_per_fOhm_m2": 0.7662, "perfect_crystal's_ballistic_conductance_per_fOhm_m2": 1.92, "percent_of_channels_reflected": 60.2, "percent_that_must_reflect_for_want_of_a_channel_at_the_same_wavevector_of_this_cell": 6.0, "program's_estimate_of_the_k_sum's_error_in_the_conductance_percent": 0.6}}, "clean_boundary's_specific_resistance_fOhm_m2": {"r²SCAN": 0.604, "PBEsol": 0.601, "LAK": 0.623, "PBEsol+SOC": 0.612}, "added_resistance_fOhm_m2": {"r²SCAN": 0.198, "PBEsol": 0.182, "LAK": 0.222, "PBEsol+SOC": 0.173}, "added_as_percent_of_the_clean": {"r²SCAN": 33, "PBEsol": 30, "LAK": 36, "PBEsol+SOC": 28}, "agreement": "All 4 methods with a value have it raise the resistance, by 28% to 36%.", "in_r²SCAN": {"guest's_neighbours_within_1.25_times_its_shortest_bonds_A": {"Ir": [2.77, 2.77, 2.77, 2.77, 2.78, 2.78, 2.78, 2.78, 2.88, 2.88, 2.88, 2.88]}, "widening_over_the_clean_boundary_A": 0.0, "grains'_slide_from_the_start_A": 0.01, "largest_change_in_a_distance_under_3.5_A_from_the_start_A": 0.04, "guest's_Bader_charge_e": 0.69}, "notes_on_the_results": {"doubts": ["In r²SCAN and PBEsol and LAK and PBEsol+SOC this cell or the clean one lacks the second, refined self-consistent run, so their difference is less sure."]}}], "the_boundary": {"about": "In r²SCAN, for the clean boundary in the periodic bicrystal. A bond joins atoms within 3.28 Å. An atom is disturbed if its neighbours lie, as a root mean square, over a tenth of the shortest bond from their places in either grain.", "lattice_constants_A": [3.845, 3.845, 3.845], "energy_J_m2": 1.34, "excess_volume_A3_per_A2": 0.26, "repeat's_area_A2": 37.0, "the_boundary's_plane_is": "no mirror or glide plane", "disturbed_atoms_per_nm2": 27.1, "net_bonds_missing_per_nm2": 21.6, "shortest_distances_A": {"bicrystal": {"Ir–Ir": 2.5}, "bulk": {"Ir–Ir": 2.72}}}, "structure_at_2.71_guests_per_nm2": {"guest's_place_among_the_atoms_between_counted_from_0": 29, "repeat_in_the_plane_A": [[6.0794, 0.0, 0.0], [0.0, 6.0794, 0.0]], "lower_crystal": {"fills_the_heights_below_A": 2.059, "vectors_A": [[-1.2159, 2.4318, 0.0], [-2.4318, -1.2159, 0.0], [1.8238, -0.6079, 1.9225]], "atoms_A": [["Ir", 5.478, 4.256, 6.865]]}, "atoms_between_A": [["Ir", 1.83, 5.474, 3.021], ["Ir", 5.481, 4.256, 3.021], ["Ir", 3.046, 3.04, 3.012], ["Ir", 0.612, 1.823, 3.021], ["Ir", 4.263, 0.606, 3.021], ["Ir", 3.655, 4.864, 4.937], ["Ir", 1.222, 3.648, 4.937], ["Ir", 4.871, 2.431, 4.937], ["Ir", 2.438, 1.215, 4.937], ["Ir", 0.007, 0.0, 4.941], ["Ir", 3.046, 3.039, 6.853], ["Ir", 5.467, 4.257, 6.869], ["Ir", 1.829, 5.46, 6.869], ["Ir", 4.264, 0.618, 6.869], ["Ir", 0.625, 1.821, 6.869], ["Ir", 0.007, -0.001, 8.786], ["Ir", 1.215, 3.652, 8.782], ["Ir", 4.878, 2.426, 8.782], ["Ir", 2.434, 1.207, 8.782], ["Ir", 3.659, 4.871, 8.782], ["Ir", 3.047, 3.039, 10.69], ["Ir", 1.819, 5.459, 10.72], ["Ir", 0.626, 1.811, 10.72], ["Ir", 4.274, 0.618, 10.72], ["Ir", 5.467, 4.265, 10.72], ["Ir", 4.871, 2.469, 12.563], ["Ir", 2.477, 1.214, 12.562], ["Ir", 1.223, 3.607, 12.562], ["Ir", 3.615, 4.862, 12.563], ["Zn", 0.007, -0.003, 12.872], ["Ir", 3.048, 3.034, 14.598], ["Ir", 1.817, 0.597, 14.895], ["Ir", 5.483, 1.802, 14.896], ["Ir", 4.278, 5.468, 14.897], ["Ir", 0.612, 4.263, 14.896], ["Ir", 4.861, 3.642, 16.724], ["Ir", 1.234, 2.423, 16.724], ["Ir", 3.657, 1.219, 16.724], ["Ir", 2.438, 4.846, 16.724], ["Ir", 0.008, -0.007, 16.754], ["Ir", 4.255, 5.462, 18.66], ["Ir", 0.617, 4.239, 18.66], ["Ir", 5.478, 1.824, 18.66], ["Ir", 3.047, 3.032, 18.663], ["Ir", 1.84, 0.601, 18.66], ["Ir", 4.871, 3.645, 20.583], ["Ir", 2.434, 4.855, 20.583], ["Ir", 1.224, 2.418, 20.583], ["Ir", 3.661, 1.208, 20.583], ["Ir", 0.008, 6.071, 20.592], ["Ir", 0.615, 4.247, 22.51], ["Ir", 5.48, 1.815, 22.51], ["Ir", 4.263, 5.463, 22.51], ["Ir", 3.048, 3.031, 22.51], ["Ir", 1.832, 0.599, 22.51], ["Ir", 2.441, 4.854, 24.427], ["Ir", 1.224, 2.425, 24.427], ["Ir", 0.008, 6.071, 24.43], ["Ir", 4.871, 3.637, 24.427], ["Ir", 3.654, 1.208, 24.427]], "upper_crystal": {"fills_the_heights_above_A": 25.388, "vectors_A": [[-2.4318, 1.2159, 0.0], [-1.2159, -2.4318, 0.0], [1.8238, 0.6079, 1.9225]], "atoms_A": [["Ir", 4.871, 3.639, 20.582]]}}, "run_times": ["r²SCAN relaxation between two leads, in our DFT code (100 atoms): 26 s on one H200.", "r²SCAN relaxation of a bicrystal and its third vector, in our DFT code, 2 runs (140 atoms): 192 to 241 s each on 32 vCPUs (AMD EPYC, Intel Xeon).", "r²SCAN relaxation between two leads, in our DFT code, 2 runs (100 to 200 atoms): 801 to 1,441 s each on 32 vCPUs (Intel Xeon).", "r²SCAN transmission in our DFT code, in which at least one calculation stopped for want of memory: 1,256 s on 32 vCPUs (AMD EPYC).", "r²SCAN transmission in our DFT code, 2 runs (140 to 280 atoms): 175 to 500 s each on one H100.", "PBEsol transmission in our DFT code, 3 runs (140 to 280 atoms): 3,514 to 7,116 s each on 32 vCPUs (AMD EPYC 9755, Intel Xeon).", "LAK transmission in our DFT code, in which at least one calculation stopped for want of memory: 613 s on 32 vCPUs (AMD EPYC).", "LAK transmission in our DFT code, 2 runs (140 to 280 atoms): 201 to 638 s each on one H100.", "PBEsol+SOC transmission in our DFT code, 3 runs (140 to 280 atoms): 735 to 2,749 s each on one H100.", "r²SCAN relaxation of a bicrystal and its third vector, in our DFT code, 2 runs (70 atoms): 140 to 360 s each on 16 vCPUs (Intel Xeon, Intel Xeon 6975P-C).", "r²SCAN transmission in our DFT code (140 atoms): 5,176 s on 32 vCPUs (Intel Xeon).", "LAK transmission in our DFT code (140 atoms): 4,772 s on 32 vCPUs (Intel Xeon)."]}